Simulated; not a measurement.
{"formula": "IrAgZn2", "space_group": "P4/mmm", "property": "electric field gradients and quadrupole couplings", "method": {"name": "r²SCAN", "program": "dft", "known_error": "These runs use's own PAW data, which differ from the ground state's."}, "notes": ["The gradients are for atoms at rest. Vzz is the tensor's principal value of largest size. A coupling is the size of eQVzz/h, for the isotope's tabulated quadrupole moment Q (Stone, IAEA, INDC(NDS)-0833, 2021).", "Spin–orbit coupling is left out, which can move the gradients at and beside Ir. In our tests it moved some heavy elements' by next to nothing, and Bi's in Bi₂Se₃ by over half."], "caution": "Some of these results are doubtful; see the notes after them.", "values": {"sites": {"Ir": {"Vzz_1e21_V_per_m2": 17.9, "asymmetry": 0.0, "Vzz_axis": "along c", "isotope": "191Ir", "quadrupole_coupling_size_MHz": 353, "highest_NQR_line_MHz": 177}, "Ag": {"Vzz_1e21_V_per_m2": -0.6, "asymmetry": 0.0}, "Zn": {"Vzz_1e21_V_per_m2": 1.38, "asymmetry": 0.0, "isotope": "67Zn", "quadrupole_coupling_size_MHz": 4.08, "highest_NQR_line_MHz": 1.22}}}, "structure": {"cell": {"a": 2.99, "c": 6.501}, "sites": [["Ir", "1a", 0, 0, 0], ["Ag", "1b", 0, 0, 0.5], ["Zn", "2h", 0.5, 0.5, 0.2289]], "relaxed_in": "r²SCAN", "starting_structure": "a calculated one from the Alexandria database"}, "ground_state": {"method": "r²SCAN", "program": "dft", "energy_above_hull_meV_per_atom": 61, "magnetic_order": "none"}, "notes_on_the_results": {"notes": ["By Löwdin's projections in the DFT code, Ir's d orbitals hold 8.55 electrons, and dxy + dx²−y² − (dxz + dyz)/2 − dz² is −0.10, with z along the axis of Vzz. These counts move charge from anions to cations, so they compare only between sites with like neighbours, and to about 0.03 electron. A positive imbalance makes Vzz more positive, but uneven p orbitals, which aren't counted, often outweigh it.", "The gradient at Ir is less sure than the known error says.", "At Ag and Zn, a coarser mesh of k-points may change the gradient by up to a quarter, or by 0.04 × 10²¹ V/m² where it is small."]}, "run_times": {"this_property": ["r²SCAN single point with electric field gradients (4 atoms, 17,248 k-points): 2.0 min on 4 vCPUs (Intel Xeon).", "r²SCAN single point with electric field gradients on a coarser k-mesh as a check (4 atoms, 6,498 k-points): 32 s on 4 vCPUs (Intel Xeon).", "r²SCAN single point (4 atoms, 3,388 k-points): 19 s on 4 vCPUs (AMD EPYC).", "Together these used 12 vCPU-minutes."]}}